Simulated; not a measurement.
{"formula": "IrPdZn4", "space_group": "C2/m", "property": "Mössbauer parameters", "of": {"nucleus": "193Ir"}, "method": {"name": "r²SCAN", "program": "dft", "known_error": "These runs use's own PAW data, which differ from the ground state's."}, "notes": ["Spin–orbit coupling is left out, which can move the gradients at and beside Ir. In our tests it moved some heavy elements' by next to nothing, and Bi's in Bi₂Se₃ by over half."], "structure": {"cell": {"a": 8.849, "b": 2.865, "c": 7.168, "beta": 113.9}, "sites": [["Ir", "2a", 0, 0, 0], ["Pd", "2c", 0, 0, 0.5], ["Zn", "4i", 0.3365, 0, 0.1646], ["Zn", "4i", 0.3357, 0, 0.6721]], "relaxed_in": "r²SCAN", "starting_structure": "a calculated one from the Alexandria database"}, "values": {"sites": {"Ir": {"isomer_shift_mm_per_s": -0.57, "quadrupole_splitting_mm_per_s": -3.55, "Vzz_1e21_V_per_m2": -22.0, "asymmetry": 0.52, "Vzz_axis": "along b (towards a neighbouring Ir)"}}}, "ground_state": {"method": "r²SCAN", "program": "dft", "energy_above_hull_meV_per_atom": 62, "magnetic_order": "none"}, "notes_on_the_results": {"notes": ["The parameters are for atoms at rest. Velocities are for the γ ray of 73 keV. The splitting has the sign of eQVzz, for the ground level's tabulated quadrupole moment Q of +751 mb (Stone, IAEA, INDC(NDS)-0833, 2021).", "By Löwdin's projections in the DFT code, Ir's d orbitals hold 8.59 electrons, and dxy + dx²−y² − (dxz + dyz)/2 − dz² is +0.08, with z along the axis of Vzz. These counts move charge from anions to cations, so they compare only between sites with like neighbours, and to about 0.03 electron. A positive imbalance makes Vzz more positive, but uneven p orbitals, which aren't counted, often outweigh it.", "The isomer shift is against Ir metal, from the density at the nucleus by a straight line that is fitted to the measured shifts of 7 sites. So few sites make the known error itself unsure, and five of them are complex ions, which we calculated in salts of our own choice."]}, "run_times": {"this_property": ["r²SCAN single point with electric field gradients (6 atoms, 5,070 k-points): 23 s on 16 vCPUs (Intel Xeon).", "r²SCAN single point with electric field gradients on a coarser k-mesh as a check (6 atoms, 2,304 k-points): 91 s on 4 vCPUs (Intel Xeon).", "r²SCAN single point (6 atoms, 1,152 k-points): 42 s on 4 vCPUs (AMD EPYC).", "Together these used 15 vCPU-minutes."]}}